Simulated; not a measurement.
{"formula": "MnAu2Zn5", "space_group": "I4/mmm", "property": "magnetic ground state among collinear orders", "method": {"name": "r²SCAN", "program": "dft", "known_error": "On metals of V to Ni other than oxides and halides in our tests, it told rightly whether a magnet has a net moment or is an antiferromagnet in 82 of 96, made strong magnets' net moments 14% too large on average, and gave moments to 13 of 22 that have no magnetic order. Its competing phases and elements may have used any of our builds. Put on one zero, their energies agreed within 0.13 meV per atom in nine of ten, but about one magnetic run in fifty ended in another state."}, "notes": ["The moments are spins alone, and a site's is that within a sphere whose radius is about 0.4 of its atom's shortest bond.", "A label such as Zn1 counts that element's sites, in the structure's order.", "The values with spin–orbit coupling rest on a further run, with no atom moved and the spins started along c. All the others leave it out.", "Plain r²SCAN's moments in the antiferromagnetic metals that we tested were about right where the measured ones are large, but 1 to 2 μB too high where those are about 2 μB or less. Plain r²SCAN also gives moments, small or large, to many metals that have no magnetic order."], "caution": "Some of these results are doubtful; see the notes after them.", "structure": {"cell": {"a": 3.97, "c": 15.142}, "sites": [["Mn", "2a", 0, 0, 0], ["Au", "4e", 0, 0, 0.234], ["Zn", "2b", 0, 0, 0.5], ["Zn", "8g", 0, 0.5, 0.1187]], "relaxed_in": "r²SCAN", "starting_structure": "a calculated one from the Alexandria database"}, "values": {"magnetic_order": "antiferromagnetic", "kind_of_order_is_decided_in_this_method": true, "net_moment_μB_per_formula_unit": 0.0, "site_moments_μB": {"Mn": [3.57, -3.57], "Zn1": [0.08, -0.08], "Zn2": [0.04, -0.04]}, "with_spin_orbit": {"sizes_of_spin_moments_μB": {"Mn": 3.56}}, "without_it_on_the_same_k_points": {"sizes_of_spin_moments_μB": {"Mn": 3.57}}, "list_of_orders": [{"order": "the ground state's order (spins opposed in none of the Mn–Mn pairs at 3.95 Å and all at 8.17 Å)", "energy_meV_per_magnetic_atom": -80}, {"order": "spins opposed in all of the Mn–Mn pairs at 3.95 Å and half at 8.17 Å", "energy_meV_per_magnetic_atom": -1.9}, {"order": "parallel spins", "energy_meV_per_magnetic_atom": 0}, {"order": "spins opposed in half of the Mn–Mn pairs at 3.95 Å and half at 8.17 Å", "energy_meV_per_magnetic_atom": 10.7}]}, "ground_state": {"method": "r²SCAN", "program": "dft", "energy_above_hull_meV_per_atom": 66}, "notes_on_the_results": {"notes": ["By their coarse meshes of k-points, the list's energies can be several meV off.", "Spins are parallel out to 7.94 Å, and opposed in all of the Mn–Mn pairs at 8.07 Å and in none at 8.88 Å. The spins form alternating (001) layers, 7.6 Å apart.", "This is the lowest state found from four collinear starts. The list's distances and energies, per Mn, are from rougher runs with fewer k-points, on the structure relaxed from parallel spins. With the two compared states relaxed and with the full k-points, this state lies 81 meV per Mn below parallel spins."]}}